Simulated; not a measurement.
{"formula": "Sc5P4O", "space_group": "I4", "property": "plasma frequency and Fermi velocity", "method": {"name": "r²SCAN", "program": "The DFT code and BoltzTraP2 26.3.1", "known_error": "In our tests on 28 metals, its plasma frequencies missed the measured ones by 13% in the median and were mostly too high, most of all in the magnets Fe and FeSn, at 1.7 and 2.6 times the measured."}, "notes": ["BoltzTraP2 interpolated the bands from 168 irreducible k-points. The sums over the Fermi surface are at 300 K, without spin–orbit coupling. The plasma frequency is Drude's, unscreened. All electrons are taken to have one mean free path λ, which isn't calculated. Correlations that make electrons heavier are left out."], "structure": {"cell": {"a": 8.148, "c": 5.275}, "sites": [["Sc", "2a", 0, 0, 0], ["Sc", "8c", 0.0981, 0.2878, 0.4328], ["P", "8c", 0.0957, 0.2996, 0.9328], ["O", "2a", 0, 0, 0.386]], "relaxed_in": "r²SCAN", "starting_structure": "a calculated one from the Alexandria database"}, "values": {"plasma_frequency_eV": 3.14, "rms_fermi_velocity_1e5_m_per_s": 5.75, "resistivity_times_mean_free_path_1e-16_ohm_m2": 29.4, "lowest_plasma_frequency_eV": 2.88, "highest_plasma_frequency_eV": 3.61, "resistivity_times_mean_free_path_along_best_axis_1e-16_ohm_m2": 23.1, "resistivity_times_mean_free_path_along_worst_axis_1e-16_ohm_m2": 34.1}, "ground_state": {"method": "r²SCAN", "program": "dft", "energy_above_hull_meV_per_atom": 84, "magnetic_order": "none"}, "notes_on_the_results": {"notes": ["The plasma frequency is 2.88 eV in the ab plane and 3.61 along c, with a root mean square of 3.14. On their own k-mesh, these sums have 0.20 states per eV and atom at the Fermi level.", "The resistivity times λ is 34.1 × 10⁻¹⁶ Ω m² in the ab plane and 23.1 along c, with a harmonic mean of 29.4."]}, "run_times": {"this_property": ["r²SCAN single point with band energies (10 atoms, 256 k-points, bands at 60 k-points): 17 s on 4 vCPUs (AMD EPYC).", "r²SCAN single point with band energies, 2 runs (10 atoms, 256 k-points): 23 s (bands at 168 k-points) and 23 s (bands at 320 k-points) on 16 vCPUs (Intel Xeon).", "BoltzTraP2, band interpolation and Boltzmann transport, 2 runs (10 atoms): 5 s (3 bands, 60 irreducible k-points) and 6 s (4 bands, 168 irreducible k-points) on 4 vCPUs (AMD EPYC).", "Together these used 14 vCPU-minutes."]}}